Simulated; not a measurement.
{"formula": "C6H4CoN4O2", "space_group": "P2_12_12_1", "property": "orbital make-up of the electronic states", "method": {"name": "r²SCAN+rVV10, with Löwdin's projections of the states", "program": "our DFT code", "known_error": "In our tests on 61 crystals, our DFT code and VASP agreed within 0.05 eV on a centre and 1 point on a share nine times in ten, but another choice of orbitals often changes a share by 10 to 60% of itself, and typically moves a centre by 0.1 eV, or by 0.3 for an early metal's d and 0.7 for a metal's p."}, "notes": ["Our DFT code projects the states on free atoms' orbitals, made orthogonal by Löwdin's method, and our own script averages over energy, so counts and shares are approximate.", "A shell's centre is the mean energy of the middle 80% of its filled states, over all its element's atoms, and its marks are the means around their 10% and 90% points. Its count includes its share of the bonds, so a formally empty shell has one too.", "Energies are from the valence-band top, and states are counted down to −12 eV. A shell may have gaps between its marks, so its centre is a mean and needn't be a level. Weight in a distant band can pull a mark far out, and the centre too.", "The shares of the highest filled and the lowest empty state are means over any states that are degenerate with them. Those within 0.3 eV can differ, since a flatter band nearby can outweigh that state.", "The rest of the states lies in shells that aren't named, such as most elements' outer s, or in no orbital, as between the atoms. Most metals' empty p shells aren't projected on, so their neighbours' counts and shares take in part of that weight.", "The remaining notes are on the crystal's structure and ground state.", "r²SCAN makes azides too stable beside N₂. So an azide can seem stable though the real one would release energy by giving off N₂.", "Without a U, the gap in r²SCAN+rVV10 of a compound with moments on an open d shell can be several times too narrow.", "r²SCAN+rVV10 can choose the wrong magnetic order, or give one to a crystal that really has none."], "caution": "Some of these results are doubtful; see the notes after them.", "values": {"filled_shells": {"Co 3d": {"electrons_per_atom": 7.3, "centre_eV": -1.93, "lower_mark_eV": -4.9, "upper_mark_eV": -0.1}, "C 2p": {"electrons_per_atom": 2.5, "centre_eV": -5.9, "lower_mark_eV": -10.1, "upper_mark_eV": -2.4}, "O 2p": {"electrons_per_atom": 4.7, "centre_eV": -4.3, "lower_mark_eV": -8.2, "upper_mark_eV": -1.8}, "N 2p": {"electrons_per_atom": 3.2, "centre_eV": -5.56, "lower_mark_eV": -8.6, "upper_mark_eV": -1.4}, "H 1s": {"electrons_per_atom": 0.7, "centre_eV": -6.75, "lower_mark_eV": -10.5, "upper_mark_eV": -4.1}}, "shares_within_0.3_eV_of_the_valence_band_top_percent": {"Co 3d": 85, "N 2p": 7, "O 2p": 4, "C 2p": 3, "the rest": 2}, "shares_within_0.3_eV_of_the_conduction_band_bottom_percent": {"Co 3d": 73, "C 2p": 11, "N 2p": 11, "O 2p": 2, "the rest": 3}, "shares_of_the_highest_filled_state_percent": {"Co 3d": 89, "O 2p": 6, "N 2p": 4, "the rest": 1}, "shares_of_the_lowest_empty_state_percent": {"Co 3d": 81, "C 2p": 10, "N 2p": 2, "O 2p": 2, "the rest": 4}}, "structure": {"cell": {"a": 5.948, "b": 9.765, "c": 12.542}, "sites": [["Co", "4a", 0.1901, 0.1797, 0.4924], ["C", "4a", 0.0214, 0.5411, 0.4873], ["C", "4a", 0.0599, 0.6431, 0.8144], ["C", "4a", 0.0532, 0.609, 0.698], ["C", "4a", 0.0991, 0.0125, 0.8391], ["C", "4a", 0.178, 0.6384, 0.5179], ["C", "4a", 0.1967, 0.6718, 0.6251], ["O", "4a", 0.0935, 0.0912, 0.6281], ["O", "4a", 0.2123, 0.7217, 0.846], ["N", "4a", 0.1151, 0.6853, 0.0743], ["N", "4a", 0.1125, 0.9773, 0.9421], ["N", "4a", 0.1383, 0.6739, 0.1697], ["N", "4a", 0.1616, 0.6606, 0.2596], ["H", "4a", 0.0031, 0.5105, 0.4047], ["H", "4a", 0.2097, 0.9598, 0.7843], ["H", "4a", 0.18, 0.2548, 0.153], ["H", "4a", 0.2159, 0.3151, 0.9579]], "relaxed_in": "r²SCAN+rVV10", "starting_structure": "a measured one from the Crystallography Open Database"}, "ground_state": {"method": "r²SCAN+rVV10", "program": "our DFT code", "energy_above_hull_meV_per_atom": 276, "magnetic_order": "antiferromagnetic"}, "notes_on_the_results": {"notes": ["What a shell has below the lowest energy that is counted, as in the 2s bands of N, O and F, is left out, so its count can be short. That limit may run through a band here, so the marks and centres of C 2p and H 1s may depend on it.", "The remaining notes are on the crystal's structure and ground state.", "Its volume ends 6% smaller than in the measured structure from which it began."]}, "run_times": {"this_property": ["Our DFT code, r²SCAN+rVV10 single point with density of states (68 atoms, 45 k-points, 300-point k-mesh for the density of states, spin-polarised): 18 min on 16 vCPUs (AMD EPYC)."]}}